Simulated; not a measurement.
{"formula": "SrCuAlSe3", "space_group": "P2_1/m", "property": "large polarons", "method": {"name": "r²SCAN, by Fröhlich's model and Feynman's solution of it, from the band masses, the Born charges and the vibrations at Γ", "program": "dft", "known_error": "In our tests on six simple semiconductors and halides, the electrons' coupling lay within 20% of the value that follows from measurements in five (listed by Devreese, arXiv:cond-mat/0004497) and was half of it in CuCl (whose measured phonon we took from memory), and holes, edges of d or f bands and compounds of Pb, Bi or Po weren't tested."}, "notes": ["Spin–orbit coupling is left out. Where an edge is made of the levels of Se, other than s levels, it can change that carrier's mass severalfold, and the other values change with the mass.", "Masses are in electron masses, at the polar phonons' energy from each band edge, and α is the Fröhlich coupling. The model leaves out short-range forces, which can trap a carrier whatever its α.", "Here k is in the reciprocal vectors of the cell that is given.", "The remaining notes are on the crystal's structure and ground state.", "r²SCAN puts Cu's and Ag's filled d levels too high, so such a compound's gap is typically 0.6 to 1.1 eV too narrow, and can close."], "caution": "Some of these results are doubtful; see the notes after them.", "structure": {"cell": {"a": 8.087, "b": 3.926, "c": 8.738, "beta": 105.47}, "sites": [["Sr", "2e", 0.1955, 0.25, 0.2542], ["Cu", "2e", 0.0667, 0.25, 0.5783], ["Al", "2e", 0.6674, 0.25, 0.1502], ["Se", "2e", 0.1213, 0.25, 0.8678], ["Se", "2e", 0.5529, 0.25, 0.8529], ["Se", "2e", 0.7532, 0.25, 0.4527]], "relaxed_in": "r²SCAN", "starting_structure": "a calculated one from the Open Quantum Materials Database"}, "values": {"electron_frohlich_coupling": 1.37, "electron_polaron_binding_meV": 40, "electron_polaron_mass_m_e": 0.75, "hole_frohlich_coupling": 1.97, "hole_polaron_binding_meV": 58, "hole_polaron_mass_m_e": 1.4, "mean_longitudinal_polar_phonon_meV": 29}, "ground_state": {"method": "r²SCAN", "program": "dft", "energy_above_hull_meV_per_atom": 95, "magnetic_order": "none"}, "notes_on_the_results": {"notes": ["ε∞ is 6.95 and ε₀ is 16.3, and 1/ε∞ − 1/ε₀, as a mean over directions, is 0.0819. The longitudinal polar modes that screen most lie between 18 and 42 meV.", "Electrons, at the zone-boundary point k = (0, 0, 0.5): the conductivity mass is 0.57, and α uses ⟨√m⟩² = 0.58. Summed over the polar modes, α is 1.37, and with a mean phonon of 29 meV the length √(ħ/2mω) is 15.0 Å. The polaron is bound by 40.4 meV, and its mass is 0.75. By direction and band, the masses run from about 0.36 to 1.2 or more, so one mass stands for them only roughly. Another valley at a point near k = (0.36, 0, −0.29), 0.11 eV further from the gap, is left out.", "Holes, at Γ: the conductivity mass is 0.77, and α uses ⟨√m⟩² = 1.2. Summed over the polar modes, α is 1.97, and with a mean phonon of 28 meV the length √(ħ/2mω) is 10.5 Å. The polaron is bound by 57.5 meV, and its mass is 1.4. With the band's anisotropy, the coupling adds to the polaron's mass, to first order, as α = 3.17 would in a round band. By direction and band, the masses run from about 0.26 to 9.1 or more, so one mass stands for them only roughly.", "Each band within 0.12 eV of an edge is calculated out to 0.4 Å⁻¹ from it, and interpolated smoothly between the calculated directions. The conductivity mass is from the carriers' mean squared speed in those bands, by Boltzmann's weights. Their kT is set to two fifths of the phonons' energy, so that a parabolic band's current would be carried at that energy.", "For the coupling and the range of masses, a band is taken as a parabola in each direction, which understates α and the polaron's mass where it flattens further out. Where it doesn't reach the phonons' energy, the parabola is fitted where it comes nearest to that, and is rough. In the coupling, a split-off band counts by its Boltzmann factor at 300 K, or is left out if it's over 0.04 eV away and flat in some direction. A polaron's mass is the conductivity mass times the factor that Feynman's whole solution gives for the ellipsoid that best fits its band.", "With so narrow a calculated gap, ε∞ and a light band's mass can be far off, and the polarons' values with them."]}, "run_times": {"this_property": ["r²SCAN DFPT Γ-point phonons, permittivity and Born charges with their ground state (12 atoms, 80 k-points, 288-point k-mesh for the density and further k-points of its own for the field's response): 4.7 min on 16 vCPUs (Intel Xeon).", "r²SCAN single point with band energies, 2 runs (12 atoms, 36 k-points, bands at 105 k-points): 16 to 17 s each on 16 vCPUs (Intel Xeon).", "r²SCAN single point with band energies, 3 runs (12 atoms, 36 k-points): from 14 s (bands at 5 k-points) to 16 s (bands at 10 k-points) on 4 vCPUs (Intel Xeon), summing to 46 s.", "Together these used 87 vCPU-minutes."]}}